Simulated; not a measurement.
{"subject": "Diffusion of one Fe adatom on Rh(100)", "series": ["Adatoms on Rh(100), in which the adatom changes", "Fe adatoms on metals' fcc (100) faces, in which the substrate's metal changes"], "substrate": "The cell has Rh₈₀ and one adatom, in 10.71 × 10.71 Å at 90°, and is 23.1 Å high. It was cut from the fcc crystal (a = 3.788 Å in r²SCAN+rVV10), with close-packed rows along x, and its lowest 32 atoms are held. The clean slab was relaxed in each semilocal method, also from one random shake, which found nothing lower by over 0.02 eV. No other reconstruction was tried, whatever the real face does.", "method": {"r²SCAN+rVV10": "Plane-wave PAW in the DFT code, with a cutoff of 510 eV (the middle of a smooth one), 3 × 3 k-points centred on Γ, Gaussian smearing of 0.15 eV extrapolated to zero, and a dipole correction. Spin is collinear, with a free moment. Each site and saddle is converged to 0.03 eV/Å on DFT's own forces, and each saddle's DFT curvature along its path is negative or nearly zero, unless a doubt says otherwise. Forces had an SCF tolerance of 1e-6 eV an atom, which is looser than the default. Each energy had the default, and the program's search for lower electronic states.", "PBEsol": "Converged in the same way at its own lattice constant (-0.2%), with a cutoff of 420 eV. Its points began at r²SCAN+rVV10's, and it had no search of its own for other sites or paths.", "RPBE": "Converged in the same way at its own lattice constant (+1.7%), with a cutoff of 420 eV. Its points began at r²SCAN+rVV10's, and it had no search of its own for other sites or paths.", "search": "The learned potential PET-OMat-S v1.0.0, corrected to this case's 20 r²SCAN+rVV10 points, proposed the structures. From 5 unlike places it found 1 site and traced 1 path between sites, and 2 exchanges with one surface atom, of which DFT followed the lowest if it came within about 0.6 eV of the hops. Every energy here is DFT's, but which sites a saddle joins, and the stability of each point in other directions, rest on that corrected potential.", "left_out": "The energies have no zero-point or thermal part, and no spin–orbit coupling. The cell is neutral, and the surface has no defects but those named."}, "known_errors": ["Against 87 measured barriers on flat faces, mostly of metals, r²SCAN+rVV10's median error is 26% (0.08 eV), more often too high than too low, which misses our mark of 20%. Between cases that share an adatom or a substrate and differ by over 0.1 eV, it has the right order in 169 of 186 pairs, with a mean error of 47% of the mean difference. The measurements have errors too, and those of different laboratories sometimes differ severalfold. On the 67 that all three have, the median errors are 25% in r²SCAN+rVV10, 26% in PBEsol and 19% in RPBE.", "Against 26 measured adsorption energies of metal atoms, nearly all on metals, r²SCAN+rVV10's median error is 26% (0.53 eV; always guessing the measured median gives 15%), and it binds too strongly in 21. That misses our mark of 10%.", "A harder search from other starts, begun on another potential, was made for 24 random cases of this sort. It changed none of 31 barriers by over 0.03 eV, and 2 more had a value in only one of the searches. Rearranged structures are only met by chance, and it met one over 0.1 eV below the usual search's lowest in 1 of those cases. In one its lowest site was 1.6 eV (20%) higher.", "In 15 random cases on flat metals, two more layers with a finer k-mesh and more vacuum changed barriers by a mean of 0.01 eV (2% of their mean size) and at most 0.03 eV, and adsorption energies by a mean of 0.04 eV (1% or less of their mean size) and at most 0.14 eV. In 1 case the larger cell gave no barrier. In one more the two cells' lowest sites were unlike structures, 2.8 eV apart.", "In 11 random cases on flat metals, a wider cell changed barriers by a mean of 0.01 eV (3% of their mean size) and at most 0.07 eV, and adsorption energies by a mean of 0.04 eV (1% of their mean size) and at most 0.11 eV. In one more the two cells' lowest sites were unlike structures, 1.1 eV apart."], "meanings": "An adsorption energy is from the clean slab and the free atom, and is negative where the atom binds. A barrier for hopping is the highest saddle on the lowest route that was found from the adatom's lowest site to a copy of it, less that site's energy. A structure counts as rearranged, and not as a site, if an atom of the slab has left its place, or if the adatom lies over 2 Å below where it would touch the slab from above (by covalent radii). In an exchange the adatom takes a surface atom's place, and that atom becomes the adatom. Its barrier also counts from the lowest site.", "doubts": ["Some of these results are doubtful; see the notes after them."], "energies_eV": {"barrier for hopping, in the easiest direction": {"r²SCAN+rVV10": 0.933, "PBEsol": 0.909, "RPBE": 0.8}, "barrier for exchange with a surface atom": {"r²SCAN+rVV10": 1.357, "PBEsol": 1.363, "RPBE": 1.159}, "adsorption energy": {"r²SCAN+rVV10": -4.922, "PBEsol": -5.314, "RPBE": -4.118}}, "agreement_between_methods": ["The barrier for hopping spans 0.133 eV among these 3 methods, or 15% of their mean size.", "The adsorption energy spans 1.196 eV among these 3 methods, or 25% of their mean size.", "Of the easiest hop and exchange, the easiest hop is lower in r²SCAN+rVV10, PBEsol and RPBE.", "They agree on the sign of each energy that more than one of them gives."], "rates_per_second": {"about": "At 25, 100, 250 and 400 °C, for crossing one copy of that saddle from the site that its barrier counts from, by transition-state theory with no tunnelling or recrossing. Every method takes r²SCAN+rVV10's prefactors, which treat the adatom alone, on a held slab, as a quantum harmonic oscillator. The prefactors haven't been checked against measurements, and an error of 0.1 eV in a barrier changes a rate 49-fold at 25 °C and 5.6-fold at 400 °C.", "hopping, in the easiest direction": {"prefactor": "3.8e12, 3.8e12, 3.8e12, 3.8e12 (from vibrations of 4.6, 4.6 and 6.3 THz at the site, and 4.9 and 7.1 THz across the saddle)", "r²SCAN+rVV10": "6.5e-4, 9.6e-1, 3.9e3, 3.9e5", "PBEsol": "1.7e-3, 2.0e0, 6.7e3, 6.0e5", "RPBE": "1.1e-1, 6.0e1, 7.5e4, 3.9e6", "fastest_over_slowest": "1.8e2, 63, 19, 9.9"}, "exchange with a surface atom": {"prefactor": "3.8e12, 3.8e12, 3.8e12, 3.8e12 (assumed to be that for hopping in the easiest direction, so these rates may be tenfold off or more)", "r²SCAN+rVV10": "4.4e-11, 1.8e-6, 3.2e-1, 2.6e2", "PBEsol": "3.5e-11, 1.5e-6, 2.8e-1, 2.4e2", "RPBE": "9.8e-8, 8.5e-4, 2.6e1, 8.0e3", "fastest_over_slowest": "2.8e3, 5.7e2, 92, 34"}}, "routes_in_r²SCAN+rVV10": {"barrier for hopping, in the easiest direction": "Routes of this height span the whole plane. On the corrected potential one of them has 1 move, of 2.7 Å, and advances by (0.0, 2.7) Å.", "barrier for exchange with a surface atom": "On the corrected potential the Rh atom that is pushed out ends 3.6 Å from where the adatom was."}, "sites_and_saddles_in_r²SCAN+rVV10": {"lowest site": {"place": "a fourfold hollow", "nearest_neighbours_A": "4 Rh at 2.44", "height_over_the_clean_slab's_outermost_atom_A": 1.54, "most_displaced_atom_of_the_slab": "Rh, by 0.06 Å", "adatom's_Bader_charge_e": 0.58, "adatom's_Hirshfeld_moment_muB": 3.58, "cell's_moment_muB": 4.44, "change_in_the_work_function_eV": -0.34, "atoms_around_the_adatom_A": "Fe 0.00 0.00 0.00; Rh -1.36 1.36 -1.50; Rh -1.36 -1.36 -1.50; Rh 1.36 1.36 -1.50; Rh 1.36 -1.36 -1.50; Rh 0.00 0.00 -3.33"}, "saddle of the hop": {"energy_over_the_lowest_site_eV": 0.933, "place": "a bridge", "nearest_neighbours_A": "2 Rh at 2.28", "height_over_the_clean_slab's_outermost_atom_A": 1.78, "most_displaced_atom_of_the_slab": "Rh, by 0.10 Å", "adatom's_Bader_charge_e": 0.55, "adatom's_Hirshfeld_moment_muB": 3.65, "cell's_moment_muB": 4.41, "change_in_the_work_function_eV": -0.48, "adatom's_rough_share_of_the_motion_along_the_path": 0.97, "atoms_around_the_adatom_A": "Fe 0.00 0.00 0.00; Rh 1.43 0.00 -1.77; Rh -1.43 0.00 -1.77; Rh 1.34 2.67 -1.76; Rh -1.34 2.67 -1.76; Rh 1.34 -2.67 -1.76; Rh -1.34 -2.67 -1.76; Rh 0.00 1.34 -3.58; Rh 0.00 -1.34 -3.58"}, "saddle of the exchange": {"energy_over_the_lowest_site_eV": 1.357, "nearest_neighbours_A": "1 Rh at 2.31, 2 Rh at 2.33, 1 Rh at 2.68", "height_over_the_clean_slab's_outermost_atom_A": 1.03, "most_displaced_atom_of_the_slab": "Rh, by 1.51 Å, with its neighbours 1 Fe at 2.31, 2 Rh at 2.43 Å", "adatom's_Bader_charge_e": 0.6, "adatom's_Hirshfeld_moment_muB": 3.4, "cell's_moment_muB": 5.27, "change_in_the_work_function_eV": -0.15, "adatom's_rough_share_of_the_motion_along_the_path": 0.33, "atoms_around_the_adatom_A": "Fe 0.00 0.00 0.00; Rh -1.63 -1.63 0.08; Rh 1.86 -0.99 -1.00; Rh -0.99 1.86 -1.00; Rh 1.76 1.76 -0.99; Rh 0.39 0.39 -2.77; Rh 0.43 -2.25 -2.81; Rh -2.25 0.43 -2.82; Rh -3.65 -0.87 -1.03; Rh -0.87 -3.65 -1.03; Rh -3.61 1.79 -1.04; Rh 1.79 -3.61 -1.04"}, "end of the exchange": {"nearest_neighbours_A": "1 Rh at 2.42, 1 Rh at 2.59, 4 Rh at 2.63, 1 Rh at 2.70, 2 Rh at 2.75", "height_over_the_clean_slab's_outermost_atom_A": 0.05, "most_displaced_atom_of_the_slab": "Rh, by 2.39 Å, with its neighbours 1 Fe at 2.42, 2 Rh at 2.49, 1 Rh at 2.61 Å", "place": "in the place of the atom that it pushed out", "adatom's_Bader_charge_e": 0.72, "adatom's_Hirshfeld_moment_muB": 3.36, "cell's_moment_muB": 4.69, "change_in_the_work_function_eV": -0.31, "atoms_around_the_adatom_A": "Fe 0.00 0.00 0.00; Rh -1.29 -1.29 1.59; Rh 1.28 1.28 -1.86; Rh 2.62 -0.05 -0.04; Rh -0.05 2.62 -0.04; Rh 1.27 -1.39 -1.84; Rh -1.39 1.27 -1.84; Rh -1.39 -1.39 -1.85; Rh -0.05 -2.75 -0.01; Rh -2.75 -0.05 -0.01; Rh 2.62 2.62 -0.05; Rh -0.06 -0.06 -3.76; Rh 2.62 -2.75 -0.05; Rh -2.75 2.62 -0.05; Rh -2.76 -2.76 -0.02"}}, "clean_surface": {"work_function_eV": {"r²SCAN+rVV10": 5.21, "PBEsol": 5.24, "RPBE": 4.9}, "top_layer's_d_band_centre_from_the_Fermi_level_eV": {"r²SCAN+rVV10": {"Rh": -1.83}}}, "free_atom": {"moment_muB": {"r²SCAN+rVV10": 4.0, "PBEsol": 4.0, "RPBE": 4.0}}, "notes_on_the_results": {"doubts": ["For the clean slab, the program warned in r²SCAN+rVV10 that it couldn't rule out a lower magnetic state.", "For the lowest site, saddle of the exchange and end of the exchange, the program warned in r²SCAN+rVV10 that it couldn't confirm the electronic state as the lowest."]}, "run_times": ["r²SCAN+rVV10 relaxation of a bulk metal in the DFT code (1 atoms): 9 s on 8 vCPUs (AMD EPYC).", "r²SCAN+rVV10 relaxation of a clean slab (80 atoms): 1,579 s on 16 vCPUs (AMD EPYC).", "search for sites and paths on the learned potential PET-OMat-S v1.0.0 (81 atoms): 76 s on 8 vCPUs (Intel Xeon).", "r²SCAN+rVV10 single points that steer the search in the DFT code, 4 runs (81 atoms): 19 to 29 s each on one H100.", "search for sites and paths on the learned potential PET-OMat-S v1.0.0, corrected to the DFT points so far, 3 runs (81 atoms): 87 to 163 s each on 8 vCPUs (AMD EPYC, Intel Xeon).", "r²SCAN+rVV10 points that settle a minimum, and its search for lower states, in the DFT code, 2 runs (81 atoms): 151 to 170 s each on one H100.", "r²SCAN+rVV10 points that settle a saddle, and its search for lower states, in the DFT code, 2 runs (81 atoms): 119 to 142 s each on one H100.", "r²SCAN+rVV10 single point of a clean slab, with the search for lower states, in the DFT code (80 atoms): 3,052 s on 16 vCPUs (Intel Xeon).", "r²SCAN+rVV10 states of a free atom in the DFT code (1 atoms): 74 s on 8 vCPUs (AMD EPYC).", "r²SCAN+rVV10 single points for the adatom's vibrations in the DFT code, 2 runs (81 atoms): 43 to 65 s each on one H100.", "PBEsol relaxation of a bulk metal in the DFT code (1 atoms): 8 s on 8 vCPUs (AMD EPYC).", "PBEsol relaxation of a clean slab, 2 runs (80 atoms): 23 to 301 s each on 16 vCPUs (AMD EPYC).", "PBEsol single point of a clean slab, with the search for lower states, in the DFT code (80 atoms): 259 s on 16 vCPUs (AMD EPYC).", "PBEsol states of a free atom in the DFT code (1 atoms): 20 s on 8 vCPUs (AMD EPYC).", "PBEsol points that settle a minimum, and its search for lower states, in the DFT code (81 atoms): 40 s on one H100.", "PBEsol points that settle a saddle, and its search for lower states, in the DFT code, 2 runs (81 atoms): 29 to 49 s each on one H100.", "RPBE relaxation of a bulk metal in the DFT code (1 atoms): 8 s on 8 vCPUs (AMD EPYC).", "RPBE relaxation of a clean slab, 2 runs (80 atoms): 21 to 274 s each on 16 vCPUs (AMD EPYC).", "RPBE single point of a clean slab, with the search for lower states, in the DFT code (80 atoms): 300 s on 16 vCPUs (AMD EPYC).", "RPBE states of a free atom in the DFT code (1 atoms): 76 s on 8 vCPUs (AMD EPYC).", "RPBE points that settle a minimum, and its search for lower states, in the DFT code (81 atoms): 27 s on one H100.", "RPBE points that settle a saddle, and its search for lower states, in the DFT code, 2 runs (81 atoms): 39 s each on one H100."]}